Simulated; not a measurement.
{"formula": "CaYRhPt", "space_group": "F-43m", "property": "optical response and colour of a metal", "method": {"name": "r²SCAN", "program": "dft", "known_error": "In our tests on 21 metals, its reflectance near 633 nm missed the measured one by 4 percentage points in the median, but by 19 to 28 in copper, TiN and AuAl₂, and in an earlier test by 38 in VN."}, "notes": ["The spectrum is that of independent particles, without local fields or spin–orbit coupling. The free electrons' damping isn't calculated, but taken as 0.1 eV. The transitions between bands are smeared by 0.1 eV, and their lifetimes, which would smooth peaks and dips, are left out.", "A reflectance is a flat surface's at normal incidence, and the colour is that of its mirror reflection in daylight. They and ε are means over polarisations. The film is free-standing and has that mean ε, and the sunlight is AM1.5G. The sphere is far smaller than the wavelength, and a value for a range is a mean over photon energy.", "The lowest plasmon is taken as the first energy at which ε₁ rises through zero with an ε₂ under 2, or under 5 if that zero is sharp. The strongest peak of energy loss can lie far higher. Over 8 eV ε₁ often grazes zero, so the plasmon can be many eV wide, and another zero could have counted. Its energy hasn't been tested against measurement."], "values": {"unscreened_plasma_energy_of_free_electrons_eV": 3.86, "lowest_plasmon_eV": 10.86, "interband_onset_eV": null, "reflectance_percent": {"450 nm": 47, "550 nm": 53, "633 nm": 61, "650 nm": 64}, "permittivity_at_633_nm": {"ε1": -7.0, "ε2": 8.9}, "interband_ε2": {"0.5 eV": 134, "0.75 eV": 61, "1 eV": 35, "1.25 eV": 21, "1.5 eV": 14, "2 eV": 8.7, "3 eV": 5.4, "5 eV": 9.8}, "plasmonic_quality_−ε1/ε2_at_633_nm": 0.78, "colour_CIELAB": {"L*": 79, "a*": 0, "b*": 8, "C*": 8}, "sunlight_absorbed_by_an_opaque_piece_percent": 33, "daylight_through_a_10_nm_film_percent": 40, "absorption_of_a_small_sphere_in_water_um2_per_um3": {"400 to 700 nm": 32, "700 to 1350 nm": 4.4}, "mean_interband_ε2_from_800_to_2500_nm": 44}, "structure": {"cell": {"a": 6.861}, "sites": [["Ca", "4a", 0, 0, 0], ["Y", "4b", 0.5, 0.5, 0.5], ["Rh", "4c", 0.25, 0.25, 0.25], ["Pt", "4d", 0.75, 0.75, 0.75]], "relaxed_in": "r²SCAN", "starting_structure": "a calculated one from the Alexandria database"}, "ground_state": {"method": "r²SCAN", "program": "dft", "energy_above_hull_meV_per_atom": 82, "magnetic_order": "none"}, "notes_on_the_results": {"notes": ["The mean ε₁ first rises through zero at 3.11 eV, but with an ε₂ of 5.3 that is too damped to count as a plasmon. The lowest zero that is sharp, or has little loss, is the plasmon at 10.86 eV.", "Up to 8 eV, the mean ε₂ of the transitions between bands has a local peak of 9.9 at 5.0 eV. It is already over 1 at 0.3 eV, the lowest energy that is looked at, so no onset is given. A clear window, in which it stays under 1 just above the plasmon, is looked for only where the plasmon lies under 5 eV.", "Between 0.5 and 5 eV, a small sphere of it in water absorbs with its most prominent peak at 2.89 eV, where its cross-section for each volume is 49 μm² per μm³ and ε is −1.7 + 5.7i. The sphere's plasmon needs ε₁ near −3.5 and a small ε₂."]}, "run_times": {"this_property": ["r²SCAN single point with independent-particle optics (4 atoms, 9×9×9 k-mesh, 74 bands, k·p interpolation between the k-points): 37 s on 4 vCPUs (Intel Xeon)."]}}